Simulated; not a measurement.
{"formula": "Rb2Mn2US6", "space_group": "C2/m", "property": "Bader charges", "method": {"name": "r²SCAN+rVV10, with Bader's analysis of the density", "program": "our DFT code", "known_error": "In our tests on over 100 crystals, our DFT code's and VASP's mean charges of an element differed by 0.01 e in the median, and by about 0.3 e at most, in perchlorates, where our DFT code's match a calculation with all the electrons."}, "notes": ["A Bader charge is not an oxidation state: in a salt it's usually smaller, and in an alloy it also counts how the atoms share the space.", "Our own script averages the atoms' charges, and gives any maximum of the density on a bond between two like atoms of a non-metal or metalloid to those atoms.", "Electrons between the atoms, as in an electride, count as an atom's unless the density has a maximum there.", "The values leave out spin–orbit coupling.", "The remaining notes are on the crystal's structure and ground state.", "A partly filled 5f shell has several states in r²SCAN, and a calculation can end in one that is up to 0.1 eV per atom above the lowest, with another gap and another ranking of the magnetic orders.", "The ground state's moments on uranium are the spins alone, without the orbital moments that spin–orbit coupling brings. The real moments on uranium, and their order, may be quite different, or they may vanish.", "r²SCAN puts the filled 5f levels of uranium too high and the empty ones too low, which can close a gap, and then makes its magnetic order unreliable.", "r²SCAN+rVV10 can give a metal moments that are too large, or that the real one lacks, and can choose the wrong order."], "caution": "The crystal's structure or ground state is in some doubt; see the notes after the results.", "structure": {"cell": {"a": 6.55, "b": 10.959, "c": 8.169, "beta": 106.47}, "sites": [["Rb", "4g", 0, 0.1654, 0], ["Mn", "4h", 0, 0.3316, 0.5], ["U", "2c", 0, 0, 0.5], ["S", "4i", 0.2904, 0, 0.3256], ["S", "8j", 0.2216, 0.1741, 0.6838]], "relaxed_in": "r²SCAN+rVV10", "starting_structure": "a calculated one from the Alexandria database"}, "values": {"mean_charges_e": {"Rb": 0.82, "Mn": 1.33, "U": 2.17, "S": -1.08}, "mean_basin_volumes_Å3": {"Rb": 27.4, "Mn": 10.9, "U": 18.2, "S": 29.3}}, "ground_state": {"method": "r²SCAN+rVV10", "program": "our DFT code", "energy_above_hull_meV_per_atom": 30, "magnetic_order": "ferromagnetic", "kind_of_order_is_decided_in_this_method": false}, "notes_on_the_results": {"notes": ["The basins leave out 4% of the cell, where the density is under 0.001 electrons per bohr³.", "The remaining notes are on the crystal's structure and ground state.", "The magnetic order is undecided, since the lowest states are too close to rank with confidence.", "The ground state's bands, in r²SCAN+rVV10, touch or overlap only slightly, and that functional can close a real gap."]}, "run_times": {"this_property": ["Our DFT code, r²SCAN+rVV10 single point with Bader charges (11 atoms, 384 k-points, spin-polarised): 85 s on 16 vCPUs (Intel Xeon)."]}}